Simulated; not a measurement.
{"fragment": "CCHCHCHCHCC", "formula": "C7H4", "face": "Mo(110)", "about": "Part of a network of reactions for the thermal atomic layer deposition of Mo on itself. The slab was cut from the crystal at rev-vdW-DF2's lattice (a = 3.149 Å), and is 6.7 Å thick, with its lowest 50% of atoms held. In rev-vdW-DF2's tests of this slab with Cl, CO and an adatom, a finer k-mesh than the energies' moved an energy of adsorption by up to 0.03 eV (1.5%), a wider cell (where the site was the same) by 0.02 eV (0.8%), and more held layers by 0.02 eV (0.9%), where the percentages are of those energies' mean size. ", "method": "Plane-wave PAW DFT. rev-vdW-DF2 made the structures and vibrations, from starts that learned potentials proposed, and r²SCAN+rVV10, optB88-vdW and RPBE are single points on those structures. optB88-vdW is close kin to rev-vdW-DF2, so their agreement shows little, and RPBE has no dispersion, so it binds large fragments too weakly. A star marks what is adsorbed. Each fragment is alone in its cell on a clean face, where a film that grows is crowded and rough. Energies are electronic, with no zero-point energy unless they say so. The slab is Mo64, with its lowest 32 atoms held, in a cell of 1.12 nm² by 22.5 Å, with a dipole correction. Its k-mesh is 2×2 shifted for structures and 3×3 for energies, which are extrapolated from a Gaussian smearing of 0.2 eV. Each energy had a search for lower electronic states. rev-vdW-DF2's also tested for a magnet, and the other methods have spin only where it found one. Free molecules and solids were relaxed in rev-vdW-DF2 too, in cells and meshes of their own, and each method has one cutoff for them and the slab. Atoms count as bonded within 1.22 times the sum of their covalent radii plus 0.1 Å, and hollows of different stacking aren't told apart. Wavenumbers are with the slab held still, so by the reduced mass the stretch of a bond to one of its atoms is too low, by up to about half where that atom is much the lighter.", "search": "The learned potential PET-MAD relaxed 64 starts, which were made by docking it at random sites. It then tried 32 changes to the lowest. Another learned potential relaxed 96 more starts. DFT relaxed 5 of the proposed structures.", "known_errors": ["Against 9 binding energies of H, O and small molecules on Ru, Rh and Ir, derived from measurements, the mean absolute error was 0.33 eV (29% of the mean size) in rev-vdW-DF2, 0.49 (43%) in r²SCAN+rVV10, 0.33 (29%) in optB88-vdW and 0.29 (25%) in RPBE. In rev-vdW-DF2, all of them were too strong. RPBE's error is mostly that of NH₃ and two alkanes, which it binds too weakly or not at all. In rev-vdW-DF2, 7 differences between them of over 0.2 eV (0.61 on average) were 25% off, and 100% had the right sign. So rev-vdW-DF2 missed our pass mark (0.2 eV and 25%, with differences under 50% off and 85% right in sign). Trends between faces are barely tested. No measured case had a halogen, a precursor or a large ligand, or was on Mo or a compound.", "A random 75 early fragments were searched again, about three times as hard and from another seed. In rev-vdW-DF2 that found a state over 0.1 eV lower (3% of a mean formation energy) in 6 of them, by at most 0.8 eV. The larger ones among them had had about 50 to 65 starts on PET-MAD, where later ones have 112."], "first_starts_that_became_something_else_on_PET-MAD": {"cyclo[CCCCHCHCHCH]*": 2, "cyclo[CCH(CC)CHCHCH]*": 1, "CCHCCHCHCC* + H*": 1, "CHCCHCHCHCC*": 1}, "formation_energy_eV": {"reaction": "7 CH4(g) → CCHCHCHCHCC* + 12 H2(g)", "rev-vdW-DF2": 5.32, "r²SCAN+rVV10": 6.03, "optB88-vdW": 5.48, "RPBE": 7.71, "range": "2.39 eV, 39% of their mean size (0.71 eV without RPBE)", "signs": "agree"}, "in_rev-vdW-DF2": {"bonded": "C to 3 Mo (×3); C to 1 Mo (×3); C to 2 Mo", "bonds_to_the_slab_Å": {"C1–Mo(s)": [2.02, 2.19, 2.21], "C2–Mo(s)": [2.2, 2.27, 2.44], "C3–Mo(s)": [2.42], "C5–Mo(s)": [2.43], "C7–Mo(s)": [2.36, 2.68], "C9–Mo(s)": [2.24], "C11–Mo(s)": [2.04, 2.19, 2.19]}, "own_bonds_Å": {"C1–C2": 1.39, "C2–C3": 1.42, "C3–C5": 1.4, "C5–C7": 1.46, "C7–C9": 1.46, "C9–C11": 1.42}, "bader_charge_e": -2.52, "bader_charges_e": {"C1": -0.76, "C2": -0.52, "C3": -0.05, "C5": -0.13, "C7": -0.24, "C9": -0.13, "C11": -0.82}, "work_function_eV": {"clean": 4.84, "with_it": 4.45}, "d_band_centre_of_the_bonded_atoms_when_clean_eV": -0.21, "largest_move_of_a_slab_atom_Å": 0.2, "wavenumbers_cm-1": "139 197 242 258 297 351 384 392 408 442 480 494 545 560 693 757 793 877 885 961 1041 1079 1162 1182 1206 1301 1327 1430 1468 2628 3008 3029 3051", "poses_and_their_eV_above_it_on_the_structures_mesh": [["C to 3 Mo (×3); C to 1 Mo (×3); C to 2 Mo", 0.0], ["C to 3 Mo (×3); C to 1 Mo (×2); C to 2 Mo (×2)", 0.07], ["C to 3 Mo (×3); C to 1 Mo (×3); C to 2 Mo", 0.29], ["C to 3 Mo (×3); C to 1 Mo (×3); C to 2 Mo", 0.41], ["C to 3 Mo (×2); C to 2 Mo (×3); C to 1 Mo (×2)", 0.54]], "structure_Å": "C1 0.00 0.00 1.35; C2 0.99 -0.93 1.62; C3 2.09 -1.17 2.49; H4 2.52 -0.32 3.04; C5 2.80 -2.38 2.49; H6 3.76 -2.40 3.01; C7 2.31 -3.68 2.03; H8 1.20 -3.86 2.13; C9 3.16 -4.84 2.20; H10 4.03 -4.78 2.86; C11 2.89 -5.98 1.38; Mo(s) -0.29 -1.75 0.03; Mo(s) -1.30 0.89 0.08; Mo(s) 1.55 0.85 0.05; Mo(s) 2.56 -1.70 0.17; Mo(s) 0.58 -4.25 0.05; Mo(s) 3.38 -4.33 0.03; Mo(s) 1.55 -6.82 0.09; Mo(s) 4.35 -6.92 0.05"}, "run_times": ["a search for a fragment's poses with the learned potential PET-MAD (75 atoms): 186 s on 16 vCPUs (AMD EPYC).", "relaxations with a learned potential, and not DFT (75 atoms): 20 s on one shared H100.", "rev-vdW-DF2 relaxation of a slab, 6 runs (64 to 75 atoms): 29 to 99 s each on 16 vCPUs (AMD EPYC).", "rev-vdW-DF2 single point on a slab, with a search for lower electronic states, 4 runs (64 to 75 atoms): 19 to 349 s each on 16 vCPUs (AMD EPYC).", "r²SCAN+rVV10 single point on a slab, with a search for lower electronic states, 2 runs (64 to 75 atoms): 123 to 165 s each on 16 vCPUs (AMD EPYC).", "optB88-vdW single point on a slab, with a search for lower electronic states, 2 runs (64 to 75 atoms): 37 to 67 s each on 16 vCPUs (AMD EPYC).", "RPBE single point on a slab, with a search for lower electronic states, 2 runs (64 to 75 atoms): 32 to 52 s each on 16 vCPUs (AMD EPYC).", "rev-vdW-DF2 force constants of an adsorbate by finite differences in the DFT code, 2 runs (75 atoms): 504 to 629 s each on 16 vCPUs (AMD EPYC)."]}